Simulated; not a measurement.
{"formula": "Ta2V3Ge", "space_group": "P6_3/mmc", "property": "optical response and colour of a metal", "method": {"name": "r²SCAN", "program": "dft", "known_error": "In our tests on 21 metals, its reflectance near 633 nm missed the measured one by 4 percentage points in the median, but by 19 to 28 in copper, TiN and AuAl₂, and in an earlier test by 38 in VN."}, "notes": ["The spectrum is that of independent particles, without local fields or spin–orbit coupling. The free electrons' damping isn't calculated, but taken as 0.1 eV. The transitions between bands are smeared by 0.1 eV, and their lifetimes, which would smooth peaks and dips, are left out.", "A reflectance is a flat surface's at normal incidence, and the colour is that of its mirror reflection in daylight. They and ε are means over polarisations. The film is free-standing and has that mean ε, and the sunlight is AM1.5G. The sphere is far smaller than the wavelength, and a value for a range is a mean over photon energy.", "The lowest plasmon is taken as the first energy at which ε₁ rises through zero with an ε₂ under 2, or under 5 if that zero is sharp. The strongest peak of energy loss can lie far higher. Over 8 eV ε₁ often grazes zero, so the plasmon can be many eV wide, and another zero could have counted. Its energy hasn't been tested against measurement."], "values": {"unscreened_plasma_energy_of_free_electrons_eV": 3.16, "least_unscreened_plasma_energy_over_polarisations_eV": 2.88, "polarisation_of_plasmon_and_onset": "along c", "lowest_plasmon_eV": 9.75, "interband_onset_eV": null, "reflectance_percent": {"450 nm": 55, "550 nm": 56, "633 nm": 61, "650 nm": 61}, "permittivity_at_633_nm": {"ε1": -2.9, "ε2": 28}, "interband_ε2": {"0.5 eV": 90, "0.75 eV": 41, "1 eV": 36, "1.25 eV": 38, "1.5 eV": 34, "2 eV": 26, "3 eV": 16, "5 eV": 12}, "plasmonic_quality_−ε1/ε2_at_633_nm": 0.1, "colour_CIELAB": {"L*": 80, "a*": 2, "b*": 2, "C*": 3}, "sunlight_absorbed_by_an_opaque_piece_percent": 40, "daylight_through_a_10_nm_film_percent": 19, "width_of_hyperbolic_range_eV": 0.0, "absorption_of_a_small_sphere_in_water_um2_per_um3": {"400 to 700 nm": 12, "700 to 1350 nm": 3.9}, "mean_interband_ε2_from_800_to_2500_nm": 43}, "structure": {"cell": {"a": 4.966, "c": 8.381}, "sites": [["Ta", "4f", "1/3", "2/3", 0.0619], ["V", "6h", 0.8271, 0.6542, 0.25], ["Ge", "2a", 0, 0, 0]], "relaxed_in": "r²SCAN", "starting_structure": "a calculated one from the Materials Project"}, "ground_state": {"method": "r²SCAN", "program": "dft", "energy_above_hull_meV_per_atom": 18, "magnetic_order": "none"}, "notes_on_the_results": {"notes": ["The free electrons' plasma energy is 3.16 eV (2.9 across c and 3.6 along c). The plasmon is given for light polarised along c, where the crystal conducts best. That polarisation's ε₁ first rises through zero at 0.92 eV, but with an ε₂ of 22 that is too damped to count as a plasmon. The lowest zero that is sharp, or has little loss, is the plasmon at 9.75 eV.", "For light polarised along c, the ε₂ of the transitions between bands is already over 1 at 0.3 eV, the lowest energy that is looked at, so no onset is given. A clear window, in which it stays under 1 just above the plasmon, is looked for only where the plasmon lies under 5 eV.", "At 633 nm, by axis, ε is −5.0 + 30i across c and 1.2 + 24i along c. Depending on the polarisation, it reflects 63% across c and 56% along c, a contrast of 7 points.", "The absorption of a small sphere of it in water has no strong, clear peak between 0.5 and 5 eV, but rises to 45 μm² per μm³ by 5 eV. The sphere's plasmon needs ε₁ near −3.5 and a small ε₂.", "From 1.68 eV to 2.65 eV, ε₁ is negative for one polarisation and positive for another, and that is the widest of several such stretches. But to count as hyperbolic it has to be larger in size than ε₂ in both, and no such range is 0.05 eV wide. Within that stretch it comes nearest at 2.16 eV, where ε is −3.8 + 23i across c and 2.6 + 22i along c."]}, "run_times": {"this_property": ["r²SCAN single point with independent-particle optics (12 atoms, 486 k-points, 186 bands, k·p interpolation between the k-points): 2.1 min on 4 vCPUs (AMD EPYC)."]}}